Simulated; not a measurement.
{"series": "Responses to fields and strains: AlN with n La on cation sites, in a cell of 48 formula units, stress-free", "what_changes": "the number n", "about": "These values are gathered from the members' own records, and the series may have further members that aren't given here. A pair of members is compared in the methods that have both. The methods disagree on it if two put it in opposite orders, each by more than any stated margin, and it's otherwise too close to tell if one is within that margin. Signs are counted likewise. A percentage is null where the mean size is within the margin. Agreement between methods doesn't show that they're right.", "quantities": [{"quantity": "the wurtzite phase's static permittivity along c", "methods_and_checks": ["DFT, for one domain at 0 K, from structures that the learned potential PET-MAD proposed. Each functional has its own relaxations. Against measurements, the static permittivity of stress-free cells in r²SCAN+rVV10 had errors of −35 to +15% (9 values) in AlN and its alloys."], "members": [{"member": "n = 0 (Al48N48)", "r²SCAN+rVV10": 9.15, "r²SCAN": 9.17, "PBEsol": 9.79, "LDA": 9.53, "HSE06": 9.15}, {"member": "n = 2 (Al46La2N48)", "r²SCAN+rVV10": 10.32, "r²SCAN": 10.34, "PBEsol": 11.02, "LDA": 10.77, "HSE06": 10.21}, {"member": "n = 4 (Al44La4N48)", "r²SCAN+rVV10": 11.33, "r²SCAN": 11.35, "PBEsol": 12.11, "LDA": 11.85, "HSE06": 11.18}, {"member": "n = 8 (Al40La8N48)", "r²SCAN+rVV10": 13.11, "r²SCAN": 13.2, "PBEsol": 14.01, "LDA": 13.69, "HSE06": 12.9}, {"member": "n = 12 (Al36La12N48)", "r²SCAN+rVV10": 15.26, "r²SCAN": 15.38, "PBEsol": 16.3, "LDA": 16.0, "HSE06": 14.88}, {"member": "n = 16 (Al32La16N48)", "r²SCAN+rVV10": 17.79, "r²SCAN": 18.02, "PBEsol": 18.71, "LDA": 18.4, "HSE06": 17.49}, {"member": "n = 20 (Al28La20N48)", "note": "No value in r²SCAN+rVV10. It stayed polar, but distorted past our own limit of 0.40 Å rms."}, {"member": "n = 24 (Al24La24N48)", "note": "No value in r²SCAN+rVV10. It stayed polar, but distorted past our own limit of 0.40 Å rms."}], "agreement": {"margin": 0.05, "all methods": {"on_each_member's_sign": {"agree": 6, "disagree": 0}, "on_each_pair's_order": {"agree": 15, "disagree": 0}}, "r²SCAN against r²SCAN+rVV10": {"on_each_member's_sign": {"agree": 6, "disagree": 0}, "on_each_pair's_order": {"agree": 15, "disagree": 0}, "mean_difference": 0.0833, "mean_absolute_difference_as_percent_of_the_mean_size": 0.6, "mean_absolute_difference_in_changes_between_members_as_percent_of_their_mean_size": 2.4}, "PBEsol against r²SCAN+rVV10": {"on_each_member's_sign": {"agree": 6, "disagree": 0}, "on_each_pair's_order": {"agree": 15, "disagree": 0}, "mean_difference": 0.83, "mean_absolute_difference_as_percent_of_the_mean_size": 6.5, "mean_absolute_difference_in_changes_between_members_as_percent_of_their_mean_size": 4.6}, "LDA against r²SCAN+rVV10": {"on_each_member's_sign": {"agree": 6, "disagree": 0}, "on_each_pair's_order": {"agree": 15, "disagree": 0}, "mean_difference": 0.547, "mean_absolute_difference_as_percent_of_the_mean_size": 4.3, "mean_absolute_difference_in_changes_between_members_as_percent_of_their_mean_size": 3.9}, "HSE06 against r²SCAN+rVV10": {"on_each_member's_sign": {"agree": 6, "disagree": 0}, "on_each_pair's_order": {"agree": 15, "disagree": 0}, "mean_difference": -0.192, "mean_absolute_difference_as_percent_of_the_mean_size": 1.5, "mean_absolute_difference_in_changes_between_members_as_percent_of_their_mean_size": 4.2}}}, {"quantity": "the wurtzite phase's e33, in C/m²", "methods_and_checks": ["DFT, for one domain at 0 K, from structures that the learned potential PET-MAD proposed. Each functional has its own relaxations. Against measurements, the constants e of stress-free cells in r²SCAN+rVV10 had errors of −13 to +24% (14 values) in AlN and its alloys."], "members": [{"member": "n = 0 (Al48N48)", "r²SCAN+rVV10": 1.51, "r²SCAN": 1.46, "PBEsol": 1.59, "LDA": 1.64, "HSE06": 1.53}, {"member": "n = 2 (Al46La2N48)", "r²SCAN+rVV10": 1.55, "r²SCAN": 1.5, "PBEsol": 1.64, "LDA": 1.71, "HSE06": 1.56}, {"member": "n = 4 (Al44La4N48)", "r²SCAN+rVV10": 1.5, "r²SCAN": 1.45, "PBEsol": 1.61, "LDA": 1.68, "HSE06": 1.52}, {"member": "n = 8 (Al40La8N48)", "r²SCAN+rVV10": 1.17, "r²SCAN": 1.11, "PBEsol": 1.32, "LDA": 1.38, "HSE06": 1.19}, {"member": "n = 12 (Al36La12N48)", "r²SCAN+rVV10": 1.11, "r²SCAN": 1.06, "PBEsol": 1.25, "LDA": 1.29, "HSE06": 1.12}, {"member": "n = 16 (Al32La16N48)", "r²SCAN+rVV10": 1.15, "r²SCAN": 1.08, "PBEsol": 1.3, "LDA": 1.36, "HSE06": 1.12}, {"member": "n = 20 (Al28La20N48)", "note": "No value in r²SCAN+rVV10. It stayed polar, but distorted past our own limit of 0.40 Å rms."}, {"member": "n = 24 (Al24La24N48)", "note": "No value in r²SCAN+rVV10. It stayed polar, but distorted past our own limit of 0.40 Å rms."}], "agreement": {"margin": 0.015, "all methods": {"on_each_member's_sign": {"agree": 6, "disagree": 0}, "on_each_pair's_order": {"agree": 13, "disagree": 0, "too_close_to_tell": 2}}, "r²SCAN against r²SCAN+rVV10": {"on_each_member's_sign": {"agree": 6, "disagree": 0}, "on_each_pair's_order": {"agree": 14, "disagree": 0, "too_close_to_tell": 1}, "mean_difference": -0.055, "mean_absolute_difference_as_percent_of_the_mean_size": 4.1, "mean_absolute_difference_in_changes_between_members_as_percent_of_their_mean_size": 3.6}, "PBEsol against r²SCAN+rVV10": {"on_each_member's_sign": {"agree": 6, "disagree": 0}, "on_each_pair's_order": {"agree": 14, "disagree": 0, "too_close_to_tell": 1}, "mean_difference": 0.12, "mean_absolute_difference_as_percent_of_the_mean_size": 9.0, "mean_absolute_difference_in_changes_between_members_as_percent_of_their_mean_size": 15.5}, "LDA against r²SCAN+rVV10": {"on_each_member's_sign": {"agree": 6, "disagree": 0}, "on_each_pair's_order": {"agree": 14, "disagree": 0, "too_close_to_tell": 1}, "mean_difference": 0.178, "mean_absolute_difference_as_percent_of_the_mean_size": 13.4, "mean_absolute_difference_in_changes_between_members_as_percent_of_their_mean_size": 15.2}, "HSE06 against r²SCAN+rVV10": {"on_each_member's_sign": {"agree": 6, "disagree": 0}, "on_each_pair's_order": {"agree": 13, "disagree": 0, "too_close_to_tell": 2}, "mean_difference": 0.00833, "mean_absolute_difference_as_percent_of_the_mean_size": 1.4, "mean_absolute_difference_in_changes_between_members_as_percent_of_their_mean_size": 8.0}}}, {"quantity": "the wurtzite phase's d33 with its plane clamped, in pm/V", "methods_and_checks": ["DFT, for one domain at 0 K, from structures that the learned potential PET-MAD proposed. Each functional has its own relaxations. Against measurements, the constants d of stress-free cells in r²SCAN+rVV10 had errors of −22 to +28% (9 values) in AlN and its alloys."], "members": [{"member": "n = 0 (Al48N48)", "r²SCAN+rVV10": 3.92, "r²SCAN": 3.81, "PBEsol": 4.48, "LDA": 4.43, "HSE06": 4.02}, {"member": "n = 2 (Al46La2N48)", "r²SCAN+rVV10": 4.33, "r²SCAN": 4.19, "PBEsol": 4.95, "LDA": 4.95, "HSE06": 4.38}, {"member": "n = 4 (Al44La4N48)", "r²SCAN+rVV10": 4.46, "r²SCAN": 4.31, "PBEsol": 5.19, "LDA": 5.15, "HSE06": 4.53}, {"member": "n = 8 (Al40La8N48)", "r²SCAN+rVV10": 3.78, "r²SCAN": 3.62, "PBEsol": 4.65, "LDA": 4.6, "HSE06": 3.88}, {"member": "n = 12 (Al36La12N48)", "r²SCAN+rVV10": 4.01, "r²SCAN": 3.89, "PBEsol": 4.86, "LDA": 4.79, "HSE06": 4.09}, {"member": "n = 16 (Al32La16N48)", "r²SCAN+rVV10": 4.81, "r²SCAN": 4.61, "PBEsol": 5.76, "LDA": 5.74, "HSE06": 4.76}, {"member": "n = 20 (Al28La20N48)", "note": "No value in r²SCAN+rVV10. It stayed polar, but distorted past our own limit of 0.40 Å rms."}, {"member": "n = 24 (Al24La24N48)", "note": "No value in r²SCAN+rVV10. It stayed polar, but distorted past our own limit of 0.40 Å rms."}], "agreement": {"margin": 0.05, "all methods": {"on_each_member's_sign": {"agree": 6, "disagree": 0}, "on_each_pair's_order": {"agree": 14, "disagree": 1}}, "r²SCAN against r²SCAN+rVV10": {"on_each_member's_sign": {"agree": 6, "disagree": 0}, "on_each_pair's_order": {"agree": 15, "disagree": 0}, "mean_difference": -0.147, "mean_absolute_difference_as_percent_of_the_mean_size": 3.5, "mean_absolute_difference_in_changes_between_members_as_percent_of_their_mean_size": 8.2}, "PBEsol against r²SCAN+rVV10": {"on_each_member's_sign": {"agree": 6, "disagree": 0}, "on_each_pair's_order": {"agree": 14, "disagree": 1}, "mean_difference": 0.763, "mean_absolute_difference_as_percent_of_the_mean_size": 18.1, "mean_absolute_difference_in_changes_between_members_as_percent_of_their_mean_size": 39.8}, "LDA against r²SCAN+rVV10": {"on_each_member's_sign": {"agree": 6, "disagree": 0}, "on_each_pair's_order": {"agree": 14, "disagree": 1}, "mean_difference": 0.725, "mean_absolute_difference_as_percent_of_the_mean_size": 17.2, "mean_absolute_difference_in_changes_between_members_as_percent_of_their_mean_size": 39.4}, "HSE06 against r²SCAN+rVV10": {"on_each_member's_sign": {"agree": 6, "disagree": 0}, "on_each_pair's_order": {"agree": 15, "disagree": 0}, "mean_difference": 0.0583, "mean_absolute_difference_as_percent_of_the_mean_size": 1.8, "mean_absolute_difference_in_changes_between_members_as_percent_of_their_mean_size": 12.8}}}, {"quantity": "the wurtzite phase's thickness coupling kt², in %", "methods_and_checks": ["DFT, for one domain at 0 K, from structures that the learned potential PET-MAD proposed. Each functional has its own relaxations. Against measurements, the coupling of stress-free cells in r²SCAN+rVV10 had errors of −4 to +94% (7 values) in AlN and its alloys."], "members": [{"member": "n = 0 (Al48N48)", "r²SCAN+rVV10": 6.8, "r²SCAN": 6.4, "PBEsol": 7.6, "LDA": 7.9, "HSE06": 7.1}, {"member": "n = 2 (Al46La2N48)", "r²SCAN+rVV10": 6.9, "r²SCAN": 6.4, "PBEsol": 7.7, "LDA": 8.1, "HSE06": 7.0}, {"member": "n = 4 (Al44La4N48)", "r²SCAN+rVV10": 6.3, "r²SCAN": 5.9, "PBEsol": 7.2, "LDA": 7.6, "HSE06": 6.5}, {"member": "n = 8 (Al40La8N48)", "r²SCAN+rVV10": 3.7, "r²SCAN": 3.3, "PBEsol": 4.7, "LDA": 5.0, "HSE06": 3.9}, {"member": "n = 12 (Al36La12N48)", "r²SCAN+rVV10": 3.2, "r²SCAN": 3.0, "PBEsol": 4.0, "LDA": 4.2, "HSE06": 3.3}, {"member": "n = 16 (Al32La16N48)", "r²SCAN+rVV10": 3.4, "r²SCAN": 3.0, "PBEsol": 4.3, "LDA": 4.6, "HSE06": 3.3}, {"member": "n = 20 (Al28La20N48)", "note": "No value in r²SCAN+rVV10. It stayed polar, but distorted past our own limit of 0.40 Å rms."}, {"member": "n = 24 (Al24La24N48)", "note": "No value in r²SCAN+rVV10. It stayed polar, but distorted past our own limit of 0.40 Å rms."}], "agreement": {"margin": 0.15, "all methods": {"on_each_member's_sign": {"agree": 6, "disagree": 0}, "on_each_pair's_order": {"agree": 13, "disagree": 0, "too_close_to_tell": 2}}, "r²SCAN against r²SCAN+rVV10": {"on_each_member's_sign": {"agree": 6, "disagree": 0}, "on_each_pair's_order": {"agree": 13, "disagree": 0, "too_close_to_tell": 2}, "mean_difference": -0.383, "mean_absolute_difference_as_percent_of_the_mean_size": 7.6, "mean_absolute_difference_in_changes_between_members_as_percent_of_their_mean_size": 4.8}, "PBEsol against r²SCAN+rVV10": {"on_each_member's_sign": {"agree": 6, "disagree": 0}, "on_each_pair's_order": {"agree": 14, "disagree": 0, "too_close_to_tell": 1}, "mean_difference": 0.867, "mean_absolute_difference_as_percent_of_the_mean_size": 17.2, "mean_absolute_difference_in_changes_between_members_as_percent_of_their_mean_size": 4.5}, "LDA against r²SCAN+rVV10": {"on_each_member's_sign": {"agree": 6, "disagree": 0}, "on_each_pair's_order": {"agree": 14, "disagree": 0, "too_close_to_tell": 1}, "mean_difference": 1.18, "mean_absolute_difference_as_percent_of_the_mean_size": 23.4, "mean_absolute_difference_in_changes_between_members_as_percent_of_their_mean_size": 6.7}, "HSE06 against r²SCAN+rVV10": {"on_each_member's_sign": {"agree": 6, "disagree": 0}, "on_each_pair's_order": {"agree": 13, "disagree": 0, "too_close_to_tell": 2}, "mean_difference": 0.133, "mean_absolute_difference_as_percent_of_the_mean_size": 3.3, "mean_absolute_difference_in_changes_between_members_as_percent_of_their_mean_size": 7.7}}}, {"quantity": "the wurtzite phase's C33, in GPa", "methods_and_checks": ["DFT, for one domain at 0 K, from structures that the learned potential PET-MAD proposed. Each functional has its own relaxations. Against measurements, the stiffness of stress-free cells in r²SCAN+rVV10 had errors of −16 to +14% (19 values) in AlN and its alloys."], "members": [{"member": "n = 0 (Al48N48)", "r²SCAN+rVV10": 384.0, "r²SCAN": 384.0, "PBEsol": 354.0, "LDA": 371.0, "HSE06": 381.0}, {"member": "n = 2 (Al46La2N48)", "r²SCAN+rVV10": 359.0, "r²SCAN": 358.0, "PBEsol": 330.0, "LDA": 346.0, "HSE06": 356.0}, {"member": "n = 4 (Al44La4N48)", "r²SCAN+rVV10": 337.0, "r²SCAN": 336.0, "PBEsol": 310.0, "LDA": 325.0, "HSE06": 335.0}, {"member": "n = 8 (Al40La8N48)", "r²SCAN+rVV10": 310.0, "r²SCAN": 307.0, "PBEsol": 284.0, "LDA": 299.0, "HSE06": 306.0}, {"member": "n = 12 (Al36La12N48)", "r²SCAN+rVV10": 276.0, "r²SCAN": 273.0, "PBEsol": 256.0, "LDA": 270.0, "HSE06": 273.0}, {"member": "n = 16 (Al32La16N48)", "r²SCAN+rVV10": 239.0, "r²SCAN": 234.0, "PBEsol": 225.0, "LDA": 238.0, "HSE06": 235.0}, {"member": "n = 20 (Al28La20N48)", "note": "No value in r²SCAN+rVV10. It stayed polar, but distorted past our own limit of 0.40 Å rms."}, {"member": "n = 24 (Al24La24N48)", "note": "No value in r²SCAN+rVV10. It stayed polar, but distorted past our own limit of 0.40 Å rms."}], "agreement": {"margin": 1.5, "all methods": {"on_each_member's_sign": {"agree": 6, "disagree": 0}, "on_each_pair's_order": {"agree": 15, "disagree": 0}}, "r²SCAN against r²SCAN+rVV10": {"on_each_member's_sign": {"agree": 6, "disagree": 0}, "on_each_pair's_order": {"agree": 15, "disagree": 0}, "mean_difference": -2.17, "mean_absolute_difference_as_percent_of_the_mean_size": 0.7, "mean_absolute_difference_in_changes_between_members_as_percent_of_their_mean_size": 3.3}, "PBEsol against r²SCAN+rVV10": {"on_each_member's_sign": {"agree": 6, "disagree": 0}, "on_each_pair's_order": {"agree": 15, "disagree": 0}, "mean_difference": -24.3, "mean_absolute_difference_as_percent_of_the_mean_size": 7.7, "mean_absolute_difference_in_changes_between_members_as_percent_of_their_mean_size": 10.8}, "LDA against r²SCAN+rVV10": {"on_each_member's_sign": {"agree": 6, "disagree": 0}, "on_each_pair's_order": {"agree": 15, "disagree": 0}, "mean_difference": -9.33, "mean_absolute_difference_as_percent_of_the_mean_size": 2.9, "mean_absolute_difference_in_changes_between_members_as_percent_of_their_mean_size": 8.2}, "HSE06 against r²SCAN+rVV10": {"on_each_member's_sign": {"agree": 6, "disagree": 0}, "on_each_pair's_order": {"agree": 15, "disagree": 0}, "mean_difference": -3.17, "mean_absolute_difference_as_percent_of_the_mean_size": 1.0, "mean_absolute_difference_in_changes_between_members_as_percent_of_their_mean_size": 1.3}}}]}